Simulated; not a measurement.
{"formula": "La(CO3)F", "space_group": "P-62m", "property": "point defect", "of": {"defect": "O on F's site", "site": ["F", "2c", "1/3", "2/3", 0]}, "method": {"name": "r²SCAN supercell at one k-point, searched from several starting structures in PBEsol, corrected for its size, and set against HSE06's band edges", "program": "VASP 6.6.1, with our DFT code for the band edges and the permittivity, and pydefect 0.10.1 for the correction", "known_error": "This sort of defect wasn't checked systematically, but donors' levels deeper than 0.1 eV were 0.4 eV from measured ones on average, and anion vacancies' 0.6 eV; formation energies were 0.5 eV off for Schottky and Frenkel pairs, nearly all in halides, and a like calculation of neutral oxygen vacancies was 0.8 eV off."}, "notes": ["Charges from +1 to −1 were calculated, in a supercell of 108 atoms whose images lie 9.8 Å apart. There, at one mean-value k-point, away from Γ, VASP relaxed nine defect structures with PBEsol, and then, with r²SCAN, the best at each charge that the defect held. A relaxation stops, often at its first step in the second functional, once it is predicted to gain under 4 meV more in the first or 8 meV in the second, and that gain is counted. One that runs out of steps may have up to 50 meV left. The size correction (after Kumagai and Oba) uses a static permittivity of 12.6 to 13.6 by axis. Of two sites it is on the one that is lowest at a charge of −1, by 0.05 eV in PBEsol. Its other charges were started only there, and on another site its levels may differ.", "Only the nearest neighbours are listed, so longer bonds may be left out.", "The remaining notes are on the crystal's structure and ground state.", "The gap in r²SCAN is typically 20 to 30% too narrow, by our tests."], "caution": "Some of these results are doubtful; see the notes after them.", "values": {"stable_charges": null, "transition_levels": null, "formation_energy_with_fermi_level_at_valence_band_top_eV": null, "formation_energy_with_fermi_level_in_mid_gap_eV": null}, "structure": {"cell": {"a": 7.254, "c": 4.922}, "sites": [["La", "3f", 0.3271, 0, 0], ["C", "3g", 0.6015, 0, 0.5], ["O", "3g", 0.4231, 0, 0.5], ["O", "6i", 0.6853, 0, 0.2715], ["F", "1a", 0, 0, 0], ["F", "2c", "1/3", "2/3", 0]], "relaxed_in": "r²SCAN", "starting_structure": "a calculated one from the Materials Project"}, "ground_state": {"method": "r²SCAN", "program": "our DFT code", "energy_above_hull_meV_per_atom": 0, "magnetic_order": "none"}, "notes_on_the_results": {"notes": ["The perfect crystal gains by a distortion that a defect or a carrier set off in another calculation, so it is probably unstable at 0 K, and these numbers are for the undistorted form.", "The band edges are HSE06's, by our DFT code, 6.8 eV apart. Aligned by the mean electrostatic potential, HSE06's valence-band top lies 0.85 eV below r²SCAN's, and its conduction-band bottom 1.06 eV above r²SCAN's, whose gap is 4.93 eV with the supercell's settings. Unless it is said below, a deep level stays put while those edges move, so its depth changes by that edge's shift.", "The defect's levels aren't settled, since at a charge of +1 a run didn't finish or didn't settle.", "The study goes on without counting those runs of the defect, so none of the numbers below is settled. That leaves no calculated state at a charge of +1, though one there may be stable. It may lie far lower, so any formation energy below may be far too high, and any charge beyond those that were calculated is a guess. As the Fermi level rises through the gap, the defect's charge goes from 0 to −1. (0/−1) lies 1.14 eV above the valence-band top and 5.70 eV below the conduction-band bottom. A missing state could only deepen the acceptor level.", "At a charge of −1, it has 3 La at 2.28 Å and 6 O at 2.88 Å, where F had 3 La at 2.44 Å and 6 O at 2.82 Å. At a charge of 0, with one unpaired electron and 81% of the atoms' spin on one O, it has 3 La at 2.46 Å and 6 O at 2.83 Å, where F had 3 La at 2.44 Å and 6 O at 2.82 Å.", "Formation energy, not settled: −0.64 eV with the Fermi level in mid-gap (1.64 eV at the valence-band top and −4.06 eV at the conduction-band bottom), under the conditions of growth that favour the defect most, with chemical potentials, counted from the elements at 0 K, of −1.10 eV for O and −3.46 eV for F, in equilibrium with O₂ gas at 1000 K and 1 bar, solid La₂(CO₃)₃ from our own calculations and solid La₂O₂(CO₃) from the Materials Project. Under the conditions that favour it least, it costs 1.12 eV more. Where the energy is below zero, the defect would form until it had moved the Fermi level.", "At a charge of 0 the defect can capture an electron from the conduction-band bottom, which frees 5.70 eV. Its luminescence isn't settled, since its levels aren't, so these numbers are only for information. The atoms then move, by 4.1 amu^½ Å in mass-weighted distance, and give 1.52 eV to phonons, so the emission peaks at 4.18 eV. Of that relaxation, 0.45 eV is the correction for the cell's size, mostly for the ions' polarisation beyond it. The motion and its forces are only those within the cell. By the forces that set off that motion, the phonons' mean energy is 46 meV, and so the Huang–Rhys factor is 33. That makes the band 0.62 eV wide at half its height in the cold, and 0.74 eV at 300 K. The two states' parabolas cross 2.9 eV up, which is the classical barrier to capture without light. Any error in HSE06's gap passes into these energies.", "At a charge of +1 at least one starting structure didn't settle, or rearranged the whole cell, and is left out. Much of the conduction-band bottom lies on La, whose 4f levels r²SCAN misplaces, so the defect's levels are less sure than usual."]}, "run_times": {"this_property": ["Our DFT code, r²SCAN single point (18 atoms, 80 k-points): 11 s on 4 vCPUs (AMD EPYC).", "Our DFT code, HSE06 single point with band energies (18 atoms, 36 k-points, bands at 2 k-points): 55 s on 16 vCPUs (AMD EPYC).", "Our DFT code, r²SCAN single point with band energies (18 atoms, 96 k-points, bands at 4 k-points): 11 s on 4 vCPUs (AMD EPYC).", "Our DFT code, r²SCAN DFPT Γ-point phonons, permittivity and Born charges with their ground state (18 atoms, 80 k-points, further k-points of its own for the field's response): 50 s on 16 vCPUs (AMD EPYC).", "pydefect, finite-size charge corrections, 10 runs: 2 to 3 s each on 4 vCPUs, summing to 25 s.", "Its runs, timed or not, include those on the perfect crystal, and any on an element, but not those behind its hull of competing phases."]}}